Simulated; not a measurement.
{"formula": "DyCuIn", "space_group": "P-62m", "property": "relaxed structure and formation energy", "method": {"name": "r²SCAN", "program": "our DFT code", "known_error": "On compounds of trivalent lanthanides with 4f in the core in our tests, it missed measured volumes by 1.5% and five formation enthalpies by 0.1 eV per atom on average. Its competing phases and elements may have used one too. Put on one zero, their energies agreed within 0.13 meV per atom in nine of ten, but about one magnetic run in fifty ended in another state."}, "notes": ["A learned potential took the relaxation's first steps, and DFT finished it. No distortion of lower symmetry was looked for, except any that an order of spins or orbitals brings, so the crystal may be unstable against one.", "The hull is built from a list of measured and predicted phases of these elements, in the same method. Most of those were relaxed by a learned potential and then loosely by DFT, which in a few left the potential's cell as it was.", "The states at the Fermi level are averaged over about 0.1 eV.", "A label such as Cu1 counts that element's sites, in the structure's order.", "The formation energy is relative to hcp Dy (taken without spin, though weak 5d moments would lower it by about 20 meV per atom), fcc Cu and tetragonal In.", "Dy is calculated as trivalent, with its 4f electrons held in the core, so their moment and levels are left out. Its PAW file is pslibrary's, regenerated with an added f projector that was set by agreement with VASP.", "Holding 4f in the core leaves false steps in formation energy from one lanthanide to the next. The energy above the hull mostly cancels these steps. A frozen 4f shell overstates the lanthanides' contraction. In our r²SCAN tests against measured cells, insulators' volumes were typically 2% too large with Pr or Nd and 1 to 2% too small with Dy to Tm, against 0.5% too large with Y, La or Lu."], "caution": "Some of these results are doubtful; see the notes after them.", "values": {"formation_energy_eV_per_atom": -0.51, "energy_above_hull_meV_per_atom": 0, "band_gap_eV": 0.0, "states_at_fermi_level_per_eV_per_atom": 0.36, "unenhanced_sommerfeld_coefficient_mJ_per_K2_per_mol_of_atoms": 0.86, "density_g_per_cm3": 9.12, "volume_Å3_per_atom": 20.7, "magnetic_order_without_4f_moments": "none", "dimensions_of_bonding": 3, "is_polar": false, "nearest_neighbours_Å": {"Cu–In": 2.71, "Dy–Cu": 2.97}, "neighbours": {"Dy": "5 Cu (4 at 2.97 and 1 at 3.06 Å) and 6 In (2 at 3.16 and 4 at 3.30 Å)", "Cu1": "6 In at 2.71 Å and 3 Dy at 3.06 Å", "Cu2": "3 In at 2.83 Å and 6 Dy at 2.97 Å", "In": "4 Cu (2 at 2.71 and 2 at 2.83 Å), 6 Dy (2 at 3.16 and 4 at 3.30 Å) and 2 In at 3.30 Å"}, "shortest_distances_of_other_pairs_Å": {"Dy–Dy": 3.86, "Cu–Cu": 3.86}, "lowest_mixture_of_other_formulas": [{"formula": "Dy2CuIn3", "space_group": "P3m1", "share_of_atoms": 0.462, "formation_energy_eV_per_atom": -0.542, "structure_is_from": "the Materials Project"}, {"formula": "Dy2Cu2In", "space_group": "P4/mbm", "share_of_atoms": 0.385, "formation_energy_eV_per_atom": -0.455, "structure_is_by_analogy": true}, {"formula": "DyCu4In", "space_group": "F-43m", "share_of_atoms": 0.154, "formation_energy_eV_per_atom": -0.323, "structure_is_from": "the Materials Project"}], "energy_above_that_mixture_meV_per_atom": -35}, "structure": {"cell": {"a": 7.468, "c": 3.857}, "sites": [["Dy", "3f", 0.4101, 0, 0], ["Cu", "1a", 0, 0, 0], ["Cu", "2d", "1/3", "2/3", 0.5], ["In", "3g", 0.7447, 0, 0.5]], "relaxed_in": "r²SCAN", "before_relaxation": {"source": "a calculated one from the Materials Project", "space_group": "P-62m", "cell": {"a": 7.419, "c": 3.916}, "sites": [["Dy", "3f", 0.4105, 0, 0], ["Cu", "1a", 0, 0, 0], ["Cu", "2d", "1/3", "2/3", 0.5], ["In", "3g", 0.7464, 0, 0.5]]}}, "measured": ["The measured magnetic order is antiferromagnetic, by magnetic susceptibility (Szytuła et al., Chemistry of Metals and Alloys, 2008). The calculation holds the 4f electrons of Dy in the core, and so leaves out their moments.", "A real order can be non-collinear, or repeat over a longer distance than any of the few arrangements that are calculated."], "notes_on_the_results": {"notes": ["Learned potentials relaxed some other structures of this formula and put them higher, and DFT didn't calculate them, so one may still be lower.", "No lower state came from starting with parallel or opposed spins."]}, "run_times": {"relaxation_and_ground_state": ["The learned potential PET-OMat, first guess at the structure, which DFT may not use (9 atoms): 6 s on 4 vCPUs (AMD EPYC).", "Our DFT code, r²SCAN single point, 11 runs: from 12 s (9 atoms, 250 k-points, light settings) to 61 s (18 atoms, 5×5×5 k-mesh, spin-polarised, light settings) on 4 vCPUs (AMD EPYC), summing to 5.1 min.", "Our DFT code, r²SCAN single point, 3 runs (18 atoms, spin-polarised, light settings): from 32 s (180 k-points) to 44 s (162 k-points) on 16 vCPUs (AMD EPYC), summing to 1.8 min.", "Our DFT code, r²SCAN relaxation (9 atoms, 250 k-points, 5 steps): 32 s on 4 vCPUs (AMD EPYC).", "Our DFT code, r²SCAN relaxation (9 atoms, 637 k-points, 5 steps): 20 s on 16 vCPUs (AMD EPYC).", "Our DFT code, r²SCAN single point with band energies (9 atoms, 270 k-points, bands at 128 k-points): 12 s on 16 vCPUs (AMD EPYC).", "Together these used 61 vCPU-minutes."]}}